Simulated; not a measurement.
{"formula": "Fe2I5Br", "space_group": "P1", "property": "band gap", "method": {"name": "HSE06, without phonons or spin–orbit coupling, but for the values that name the coupling", "program": "dft", "known_error": "In our tests on 44 magnetic insulators of 3d metals, HSE06 missed the measured gap, mostly an edge of absorption, by 0.7 eV on average, and was usually too wide."}, "notes": ["Whether the gap is direct is judged in the zone of the magnetic cell, which is twice as large as the crystal's primitive cell and folds its bands.", "That is with the moments along c, and is only an estimate, since a magnet's band edges may be other states in the two methods.", "The remaining notes are on the crystal's structure and ground state.", "r²SCAN+U+rVV10 can choose the wrong magnetic order, or give one to a crystal that really has none."], "values": {"band_gap_eV": 1.9, "gap_type": "indirect", "least_direct_gap_eV": 2.02, "band_gap_with_spin_orbit_eV": 1.73, "sizes_of_the_largest_moments_within_atomic_spheres_μB": {"Fe": 3.82, "I": 0.16, "Br": 0.16}}, "structure": {"cell": {"a": 7.192, "b": 7.214, "c": 7.249, "alpha": 100.56, "beta": 100.34, "gamma": 119.51}, "sites": [["Fe", "1a", 0, 0, 0], ["Fe", "1a", 0.4941, 0.5028, 0.5027], ["I", "1a", 0.0535, 0.7186, 0.1126], ["I", "1a", 0.3879, 0.3923, 0.1117], ["I", "1a", 0.5507, 0.2223, 0.6132], ["I", "1a", 0.7188, 0.0542, 0.1149], ["I", "1a", 0.8889, 0.8882, 0.6097], ["Br", "1a", 0.235, 0.5538, 0.609]], "relaxed_in": "r²SCAN+U+rVV10 (U = 2.5 eV on Fe)", "starting_structure": "a calculated one from the Alexandria database"}, "ground_state": {"method": "r²SCAN+U+rVV10", "program": "dft", "energy_above_hull_meV_per_atom": 131, "band_gap_eV": 1.08, "band_gap_with_spin_orbit_eV": 0.91, "magnetic_order": "antiferromagnetic"}, "notes_on_the_results": {"notes": ["The gap with spin–orbit coupling is HSE06's, less the 0.17 eV that the coupling takes from the gap in r²SCAN+U+rVV10 on this structure."]}, "run_times": {"this_property": ["HSE06 single point with band energies (16 atoms, 12 k-points, bands at 7 k-points, spin-polarised): 62 s on 32 vCPUs (Intel Xeon)."]}}